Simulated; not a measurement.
{"formula": "Zr10AlSnSb4", "space_group": "I422", "property": "Mössbauer parameters", "of": {"nucleus": "121Sb"}, "method": {"name": "r²SCAN", "program": "dft", "known_error": "In our tests its isomer shifts missed 16 measured ones by 0.5 mm/s on average, and its quadrupole couplings missed 83 measured ones of various elements, three of them Sb's, by 10% in the median."}, "notes": ["The parameters are for atoms at rest. Velocities are for the γ ray of 37.13 keV. The coupling is eQVzz, for the ground level's tabulated quadrupole moment Q of −543 mb (Stone, IAEA, INDC(NDS)-0833, 2021).", "The isomer shift is against InSb, from the density at the nucleus by a straight line that is fitted to the measured shifts of 16 sites. In our tests that line put InSb itself at +0.47 mm/s, and not at zero. How well it ranks similar crystals hasn't been tested.", "Spin–orbit coupling is left out, which can move the gradients at and beside Sn and Sb. In our tests it moved some heavy elements' by next to nothing, and Bi's in Bi₂Se₃ by over half.", "Where the asymmetry is near 1, the signs and Vzz's axis say little."], "structure": {"cell": {"a": 11.191, "c": 5.595}, "sites": [["Zr", "4c", 0, 0.5, 0], ["Zr", "16k", 0.077, 0.2179, 0.2425], ["Al", "2a", 0, 0, 0], ["Sn", "2b", 0, 0, 0.5], ["Sb", "8j", 0.1631, 0.6631, 0.25]], "relaxed_in": "r²SCAN", "starting_structure": "a calculated one, made by putting other elements into a structure from the Materials Project or the Crystallography Open Database and relaxing it with the learned potential PET-OMat"}, "values": {"sites": {"Sb": {"isomer_shift_mm_per_s": 2.23, "quadrupole_coupling_mm_per_s": -5.38, "Vzz_1e21_V_per_m2": 12.3, "asymmetry": 0.82, "Vzz_axis": "at 62° to its shortest bond (to Zr)"}}}, "ground_state": {"method": "r²SCAN", "program": "dft", "energy_above_hull_meV_per_atom": 0, "magnetic_order": "none"}, "notes_on_the_results": {"notes": ["By Löwdin's projections, Sb's valence shell holds 1.47 s and 3.72 p electrons, of which the p orbital along the axis of Vzz holds 1.21 electrons, and the two across it 1.26 each on average. These counts move charge from anions to cations, so they compare only between sites with like neighbours, and to about 0.03 electron. In our tests an imbalance of under 0.2 electron followed the gradient poorly. In a few test crystals an s electron was worth about −19 mm/s of shift, and a p electron +1."]}, "run_times": {"this_property": ["r²SCAN single point with electric field gradients, 2 runs (16 atoms): 16 s (320 k-points) and 27 s (648 k-points) on 16 vCPUs (AMD EPYC).", "r²SCAN single point (16 atoms, 320 k-points): 23 s on 16 vCPUs (AMD EPYC).", "Together these used 18 vCPU-minutes."]}}